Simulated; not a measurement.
{"formula": "AuSn", "space_group": "P6_3/mmc", "property": "phonon-limited electrical resistivity", "method": {"name": "Harmonic phonons and their coupling to the electrons by linear response in r²SCAN, without spin–orbit coupling, and then the Boltzmann equation, whose result our own script scales to the converged plasma energy", "program": "dft", "known_error": "In our tests it gave 0.35 to 1.6 times the measured resistivities of 37 compounds, and typically 0.85 times."}, "notes": ["The mesh of phonons stands for a supercell 11 Å wide. The electrons' smearing of 0.4 eV, with which the phonons were calculated, can hide a weak charge-density wave.", "The resistivity that is given without an axis is the inverse of the conductivity's mean over directions, the mean free path is a mean too, and the plasma energy a root mean square.", "Spin–orbit coupling is left out, which may matter with Au.", "In our tests on 20 superconductors, λ in r²SCAN was typically 1.5 times the value inferred from experiment."], "values": {"resistivity_300K_microohm_cm": 12, "resistivity_by_axis_300K_microohm_cm": {"a": 11, "c": 15}, "resistivity_rise_300K_percent_per_K": 0.34, "resistivity_77K_microohm_cm": 2.7, "resistivity_of_8nm_wire_along_best_of_three_axes_300K_microohm_cm": 25, "current_weighted_mean_free_path_300K_nm": 9.7, "drude_lifetime_300K_fs": 7.4, "electronic_thermal_conductivity_by_wiedemann_franz_300K_W_per_m_K": 61, "plasma_energy_eV": 7.4, "root_mean_square_fermi_speed_1e6_m_per_s": 1.23, "states_of_both_spins_at_fermi_level_per_eV_per_atom": 0.32, "electron_phonon_coupling_lambda": 0.55, "transport_electron_phonon_coupling": 0.57, "phonon_energy_below_which_half_of_the_transport_coupling_lies_meV": 5.6}, "measured": ["Measured: resistivity 11.1 μΩ cm (298 K).", "Measured: resistivity 8 μΩ cm (298 K).", "Measured: resistivity 10 μΩ cm (nickel arsenide structure, 298 K, approximate)."], "structure": {"cell": {"a": 4.355, "c": 5.602}, "sites": [["Au", "2a", 0, 0, 0], ["Sn", "2c", "1/3", "2/3", 0.25]], "relaxed_in": "r²SCAN", "starting_structure": "a measured one from the Crystallography Open Database"}, "ground_state": {"method": "r²SCAN", "program": "dft", "energy_above_hull_meV_per_atom": 0, "magnetic_order": "none"}, "notes_on_the_results": {"notes": ["In μΩ cm, the resistivity is 1207 times the transport coupling, λ_tr, over the square of the plasma energy in eV, times 0.99 for how fully 300 K excites the phonons, and times 0.98 for the rest: the current favours the states that scatter least, and the bands change within kT of the Fermi level. The rise with temperature and the value at 77 K are by Ziman's formula, which at 77 K lay 10 to 80% above the full Boltzmann equation in our tests.", "The wire is a square one along a, the best of three directions at right angles, whose walls scatter every electron diffusely.", "The mean free path isn't scaled to the converged plasma energy, and its convergence with the mesh for the Fermi surface wasn't checked. With an eighth of the points on the mesh for the Fermi surface, the resistivity comes out 3% higher, and changes by up to 3% along single directions, and the wire's differs by 5%. The full mesh's density of states is within 3% of the converged one. The phonons' own mesh wasn't refined. The phonons were calculated directly at only some of the wavevectors that would double the primitive cell, so an instability there could be missed. They are only interpolated at q = (0.5, 0, 0) and q = (0.5, 0, 0.5) in the reciprocal axes of the cell that is given."]}, "run_times": {"this_property": ["r²SCAN single point (4 atoms, 108 k-points): 2 s on 4 vCPUs (AMD EPYC).", "r²SCAN relaxation (4 atoms, 567 k-points, 6 steps): 15 s on 4 vCPUs (Intel Xeon 6975P-C).", "r²SCAN relaxation (4 atoms, 2,700 k-points, 5 steps): 12 s on 16 vCPUs (AMD EPYC).", "r²SCAN DFPT electron–phonon coupling with its ground state, Boltzmann resistivity and Eliashberg equations (4 atoms, 486 k-points, 18-point q-mesh, 9,216-point fine k- and q-mesh): 14 min on 16 vCPUs (AMD EPYC).", "Together these used 3.7 vCPU-hours."]}}